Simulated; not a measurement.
{"material": "amorphous Ge₃₆As₂₇P₇Te₃₀", "nominal_atomic_percent": {"As": 27.0, "Ge": 36.0, "P": 7.0, "Te": 30.0}, "how_its_cells_were_made": "A learned potential (a NEP) cooled 6 melts of about 100 atoms (starting temperature 1200 K) at 0.7 K/ps, under 0.3 GPa, and another, PET-MAD, annealed them. VASP, in r²SCAN+rVV10 without spin, then relaxed each glass's atoms and volume at 0 K. The melts were cooled under a load, which was chosen to bring six trial glasses near their measured densities. So fast a quench leaves more disorder than a real glass has, and the composition may really crystallise or unmix.", "cells": 6, "density": {"method": "The volume that VASP's r²SCAN+rVV10 gave after the learned potential's quench.", "known_error": "It was about 4% under the measured density in 32 chalcogenide glasses and films.", "g_per_cm3": 5.16}, "thermal_conductivity": {"method": "Calculated by the harmonic theory of Allen and Feldman, in r²SCAN+rVV10 without spin, by our plane-wave PAW DFT code. That relaxed each cell's atoms again at its volume, to 0.003 eV/Å, and found its force constants by perturbation theory, at 300 eV and Γ. They were interpolated to 4×4×4 wavevectors, with the long-ranged forces of the Born charges. Those forces are left out in cells 1, 4, 5 and 6, where the filled and empty levels at that k-point, which may be a defect's, lie within 0.5 eV, and the levels there are smeared by 0.05 eV. A mode's diffusivity sums its couplings to the others by the heat flux, and we gave that sum's delta function a Gaussian's standard deviation of 0.41 to 0.43 meV, which is four spacings of the lower half of the modes. The modes have Bose–Einstein statistics, and the structure is frozen at every temperature. Anharmonicity, the long free paths of sound waves, any electrons' heat and a film's interfaces are left out.", "known_error": "It usually reads low, and it failed its check on changes. For about 35 chalcogenide glasses and films at room temperature, it gave a median of about 0.75 of the measured value, and 0.6 to 1.15 for eight in ten. Most bulk selenides read about 0.7, as did Ge₂Sb₂Te₅, the best-measured film, while one laboratory's films and two Te-rich glasses mostly read high. It followed the changes among bulk Ge–Ga–Se glasses, but among like tellurides it did worse than assuming none. Other temperatures are unchecked, and many such glasses soften or crystallise below 600 K.", "numerical_tests": "In tests on about ten chalcogenide cells, another k-point moved the value at 300 K by up to 4%, and the recommended 500 eV by about 1% at most. Leaving out the Born charges' forces lowered it by 2 to 6%. VASP's force constants, with our own sum, gave 7% more in one cell. Twice the atoms moved GeSe₂'s by −1 ± 3%.", "at_300_k_w_per_m_k": 0.163, "its_standard_error_over_the_cells": 0.003, "by_cell_at_300_k_w_per_m_k": {"1": 0.156, "2": 0.17, "3": 0.155, "4": 0.159, "5": 0.171, "6": 0.167}, "thermal_diffusivity_at_300_k_mm2_per_s": 0.116, "by_temperature_w_per_m_k": {"100 K": 0.148, "150 K": 0.157, "200 K": 0.16, "250 K": 0.162, "300 K": 0.163, "400 K": 0.164, "500 K": 0.165, "600 K": 0.165}}, "minimum_thermal_conductivity": {"method": "Cahill and Pohl's formula, for comparison, with the speeds of sound from Voigt's averages of VASP's r²SCAN+rVV10 elastic constants. For those a learned potential proposed how the ions follow a strain.", "known_error": "It reads high. For about 35 chalcogenides, the value at 300 K was a median 1.3 times the measured one, and 1.1 to 2.1 for eight in ten. Such cells' Young's moduli average about 14% under the measured ones, so the speeds are probably a little low.", "longitudinal_and_transverse_speeds_km_per_s": [2.86, 1.61], "at_300_k_w_per_m_k": 0.36, "at_high_temperature_w_per_m_k": 0.37}, "thermodynamics": {"method": "Our harmonic sums over the same r²SCAN+rVV10 modes of our DFT code, at constant volume.", "known_error": "They weren't checked against measurements. They leave out anharmonicity, expansion, the glass transition and the configurational entropy.", "heat_capacity_j_per_g_k": {"100 K": 0.201, "150 K": 0.239, "200 K": 0.257, "250 K": 0.267, "300 K": 0.273, "400 K": 0.279, "500 K": 0.282, "600 K": 0.284}, "vibrational_entropy_at_300_k_j_per_k_and_mole_of_atoms": 40.5, "zero_point_energy_mev_per_atom": 26.6}, "vibrations": {"method": "Our sums over the same harmonic r²SCAN+rVV10 modes and Allen–Feldman diffusivities of our DFT code, with the cells pooled. A participation ratio is 1 where all atoms share a mode's energy equally.", "known_error": "They weren't checked against measurements. In four cells of various glasses, VASP's wavenumbers agreed within about 5 cm⁻¹ (root mean square). So small a cell describes the lowest band poorly, and overstates a localised mode's participation ratio.", "columns": ["per cent of the modes", "their mean diffusivity in mm²/s", "per cent of the conductivity at 300 K", "their mean participation ratio at Γ", "per cent of the infrared intensity at Γ, by the Born charges of cells 2 and 3"], "by_wavenumber_per_cm": {"0 to 50": [13.6, 0.328, 40.4, 0.36, 4.4], "50 to 100": [27.5, 0.169, 41.8, 0.43, 17.2], "100 to 150": [15.0, 0.07, 9.3, 0.28, 17.6], "150 to 200": [16.1, 0.035, 4.8, 0.16, 23.2], "200 to 250": [16.9, 0.022, 3.1, 0.13, 19.7], "250 to 300": [5.6, 0.012, 0.5, 0.07, 6.7], "300 to 350": [3.2, 0.003, 0.1, 0.03, 6.9], "350 to 400": [1.8, 0.001, 0.0, 0.02, 4.0], "400 to 450": [0.2, 0.0, 0.0, 0.02, 0.1]}}, "run_times": ["r²SCAN+rVV10 relaxation, perturbation theory and Allen–Feldman sums in our DFT code, 4 runs (100 atoms): 805 to 918 s each on 16 vCPUs (AMD EPYC).", "r²SCAN+rVV10 relaxation, perturbation theory with a field and Allen–Feldman sums in our DFT code, 2 runs (100 atoms): 832 to 866 s each on 16 vCPUs (AMD EPYC)."]}